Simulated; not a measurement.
{"formula": "Na2CeP2", "space_group": "P-3m1", "property": "spin–orbit splittings at the band edges", "method": {"name": "r²SCAN with spin–orbit coupling", "program": "dft", "known_error": "In our tests on 11 semiconductors with no atom heavier than tellurium, r²SCAN's split-off energies were typically 5% under the measured ones (in Carrier and Wei, arXiv:cond-mat/0403409), while its gaps are usually too narrow, and its spin splittings have had only one test against measurement (Sakano et al., arXiv:1205.3005)."}, "notes": ["The bands, and so the gap, were made self-consistent with spin–orbit coupling, with no atom moved.", "The crystal has an inversion, which with time reversal keeps every level twofold, so no band's spins are split.", "Coordinates of k are in the reciprocal axes of the conventional cell.", "The remaining notes are on the crystal's structure and ground state.", "r²SCAN leaves the 4f electron of trivalent Ce at the Fermi level, which can make an insulator a metal. A partly filled 4f shell has several states in r²SCAN, and a calculation can end in one that is up to 0.1 eV per atom above the lowest."], "caution": "The crystal's structure or ground state is in some doubt; see the notes after the results.", "values": {"r²SCAN_gap_without_the_coupling_eV": 0.89, "r²SCAN_gap_with_the_coupling_eV": 0.82, "valence_top_at": "near k = (0.15, 0.12, 0)", "conduction_bottom_at": "A", "valence_spin_splitting_meV": 0, "valence_spin_splitting_coefficient_α_eV_Å": 0, "conduction_spin_splitting_meV": 0, "conduction_spin_splitting_coefficient_α_eV_Å": 0}, "structure": {"cell": {"a": 4.362, "c": 7.23}, "sites": [["Na", "2d", "1/3", "2/3", 0.3744], ["Ce", "1a", 0, 0, 0], ["P", "2d", "1/3", "2/3", 0.8016]], "relaxed_in": "r²SCAN", "starting_structure": "a calculated one from the Alexandria database"}, "ground_state": {"method": "r²SCAN", "program": "dft", "energy_above_hull_meV_per_atom": 43, "magnetic_order": "none"}, "notes_on_the_results": {"notes": ["Without the coupling, neither edge is a threefold level that lies clear of the other bands, so no split-off energy is given.", "The remaining notes are on the crystal's structure and ground state.", "At its size, the gap in r²SCAN is typically 20 to 40% too narrow, by our tests, and can be under half the real one.", "Its Ce comes out tetravalent, with no moment, which is doubtful in a compound without N, O, F or Cl: in our tests Ce was trivalent in all 30 such compounds that had a gap and a measured structure, though most of their formulas ask for that. So the real crystal, if it exists, may have moments on Ce, and then a narrower gap or none, whatever the method's usual error."]}, "run_times": {"this_property": ["r²SCAN+SOC single point with band energies (5 atoms, 144 k-points, with a search for the band edges over many further k-points): 3 s on 16 vCPUs (AMD EPYC)."]}}